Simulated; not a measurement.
{"formula": "BP", "crystal": "BP", "space_group": "F-43m", "property": "how much a point defect lowers the lattice thermal conductivity", "of": {"defect": "Sb on B's site", "site": "4a (0, 0, 0)", "charge": 1, "unpaired_electrons": 1, "guest's_distance_from_that_site_in_r²SCAN_Å": 0.0, "masses_amu": {"Sb": 121.8, "B": 10.8}, "1e20_per_cm3_as_percent_of_the_atoms": 0.12}, "series": ["Defects on B's site in BP, at a charge of +1, as scatterers of heat", "Sb on B's site in BP, at each charge, as a scatterer of heat", "Sb on B's site in different crystals, at a charge of +1, as a scatterer of heat"], "method": {"programs": "VASP 6.6.1 for the forces, phono3py 4.13 for three-phonon scattering and the Boltzmann equation, FourPhonon 1.3 for four-phonon scattering, and our own scripts for the sum over the three lowest branches, isotope scattering (by Tamura's formula), relaxations, force constants and T-matrix", "steps": ["The defect's spin and starting structure were taken from a separate search of ours in VASP, among several structures. By that search's energies in r²SCAN, set against HSE06's band edges, this is its stable charge for Fermi levels from 1.09 to 1.54 eV above the valence-band top, in a gap of 1.96 eV.", "It was relaxed in r²SCAN in supercells of 64 and 216 sites, and from r²SCAN's structure in HSE06 and in PBEsol in 64, each at that method's own lattice constants, in a uniform background charge, with its spin held. Since one k-point can distort a defect in the small supercell, r²SCAN relaxed it there with 4 symmetric ones, and the force that one alone then leaves was taken out of the other two methods' relaxations. Its distances and stretching constants are given for the large supercell in r²SCAN, and for the small one in the other two. ", "In each of those, force constants were calculated for the guest and its first neighbours, and for any far-moved or spin-bearing atoms and their neighbours, by moves of ±0.02 Å, with symmetry used for equivalent atoms. HSE06 and PBEsol take the change from the small supercell to the large one from r²SCAN. Further out, to about 9 Å, the change in the force constants comes from the defect's strain and the pure crystal's third-order constants.", "Each phonon's rate of scattering is the T-matrix's, which holds to all orders for one defect in an endless crystal (after Mingo and others, 2010). It's averaged over the defect's orientations, multiplied by the concentration, and added to the phonon's other rates. A rate that is given for a frequency is a weighted mean over the phonons within about 12% of it, each scaled to it as the fourth power (or within about 20% and as the square, for the pure crystal's). So near a sharp resonance it can be far from the rate at that very frequency. Mass and bonds interfere, so their separate parts don't add up to the whole. A resonance here is a frequency at which one scattering channel's phase shift rises through an odd multiple of π/2, where that channel scatters as strongly as it can. It may be sharp or very broad, and is counted only if the shift goes on by at least 0.1π before it falls back. The shifts are found with the crystal's spectrum smoothed over about 0.2% of its highest frequency, so a resonance that needs a sharper feature of that spectrum, such as a flat band's edge, isn't counted. In 200 tests on coarser grids of frequencies and wavevectors, 96% gave the same result within 3%. In the others the lowest resonance moved by up to 60%, or was found on only one grid.", "The pure crystal was relaxed in each method, at 0 K and with no thermal expansion. HSE06's was relaxed in r²SCAN with the hybrid's change in the forces and stress added, as found in a supercell of 64 atoms.", "Its harmonic force constants come from moving each atom by ±0.02 Å, in r²SCAN in a supercell of 216 atoms. HSE06's and PBEsol's are those, plus the method's own difference from r²SCAN in 64 atoms. Each supercell has one k-point, away from Γ, and a cutoff of 420 eV. The dipoles' long-range part has VASP's Born charges in PBEsol, and the electronic permittivity in r²SCAN from our DFT code.", "Its third- and fourth-order constants were fitted to the forces in small, randomly shaken supercells, in r²SCAN and in PBEsol. HSE06 has no fit of its own. It takes r²SCAN's, with the third order multiplied by 1.04, the ratio of the two methods' cubic forces in one shaken supercell.", "The conductivity is the lattice's alone, with three-phonon, four-phonon and natural isotope scattering, and is a mean over directions unless one is named. Relaxation times were summed over a mesh of 29,791 wavevectors, except in the three lowest branches, which our own script summed over 6,000 distinct ones that crowd towards Γ. There the three- and four-phonon rates are interpolated, with the three-phonon ones near Γ calculated on meshes two and four times as fine. For longer waves than were calculated, both are taken to fall as the square of the frequency. What the full solution of the Boltzmann equation adds to the relaxation times' result was taken from a mesh of 9,261 wavevectors, and the tunnelling between branches was added."], "known_error": "This method missed our pass mark against measurements at 300 K. For 11 impurities that give few free carriers, r²SCAN's added thermal resistivity is typically off by a factor of 1.6, either way, where the mark was 1.5. The worst three are off by 2.5 to 3, and the conductivity itself typically by 22%. Of 21 pairs of their samples that differ clearly, 15 are in the right order. A twelfth impurity gave no result. It's much worse for dopants that give free carriers. For five in Si, 3C-SiC and GaN, the measured added resistivity is typically four times r²SCAN's, and can be far more, probably because the carriers' own scattering is left out. So these values aren't those of a crystal with that many free carriers. The change in the force constants is cut off beyond the nearest atoms, in every method alike. Against r²SCAN's own forces for a frozen sound wave, on ten dopants, that put the bonds' part of the scattering off by about 10% in the middle of the acoustic band, and by a typical factor of 1.5 (2.7 at worst) at the lowest frequencies tested, either way. Against published calculations of 12 defects, r²SCAN's added resistivity is within 40% for nine. For three shallow dopants it's about two to four times smaller than theirs, which we haven't explained."}, "results": {"r²SCAN": {"mean_conductivity_at_300_K_without_free_carriers_W_per_m_K": {"pure": 452, "1e17 per cm³": 447, "1e18 per cm³": 423, "1e19 per cm³": 318, "1e20 per cm³": 131, "1e21 per cm³": 35.8}, "defects_per_cm3_that_lower_it_by": {"a tenth": 1.9e+18, "half": 3e+19}, "with_1e20_defects_per_cm3": {"fall_at_300_K_percent": 71, "added_thermal_resistivity_at_300_K_m_K_per_kW": 5.4, "conductivity_at_300_K_with_part_of_the_scattering_W_per_m_K": {"the change of mass alone": 133, "the change of the bonds alone": 173}, "other_conductivities_W_per_m_K": {"at 200 K": {"pure": 903, "with_defects": 179}, "at 400 K": {"pure": 297, "with_defects": 107}, "at 600 K": {"pure": 177, "with_defects": 81.4}, "with boundaries that limit free paths to 20 nm, at 300 K": {"pure": 34.1, "with_defects": 26.5}, "with boundaries that limit free paths to 100 nm, at 300 K": {"pure": 105, "with_defects": 57.1}, "with boundaries that limit free paths to 1000 nm, at 300 K": {"pure": 272, "with_defects": 88.7}}, "below_which_half_of_the_heat_is_carried_by_relaxation_times_at_300_K": {"frequency_THz": {"pure": 5.7}, "free_path_nm": {"pure": 540}}, "mean_scattering_rates_of_phonons_at_300_K_per_ns": {"1.5 THz": {"by_their_mass_alone": 0.54, "in_the_pure_crystal": 2.3}, "2 THz": {"by_their_mass_alone": 2.1, "in_the_pure_crystal": 4.8}, "3 THz": {"by_their_mass_alone": 22, "in_the_pure_crystal": 7.2}, "4 THz": {"by_their_mass_alone": 310, "in_the_pure_crystal": 6.8}, "6 THz": {"by_their_mass_alone": 120, "in_the_pure_crystal": 15}, "8 THz": {"by_their_mass_alone": 76, "in_the_pure_crystal": 36}}}, "lowest_resonance": {"frequency_THz": 2.8}, "the_guest's_neighbours": [{"to": "4 P", "distance_Å": 2.37, "stretching_constant_eV_per_Å2": 13.5}], "B's_neighbours_in_the_pure_crystal": [{"to": "4 P", "distance_Å": 1.96, "stretching_constant_eV_per_Å2": 9.3}], "principal_stiffnesses_against_moving_that_atom_alone_eV_per_Å2": {"Sb": [21.9, 21.9, 21.9], "B in the pure crystal": [19.9, 19.9, 19.9]}}, "HSE06": {"mean_conductivity_at_300_K_without_free_carriers_W_per_m_K": {"pure": 513, "1e17 per cm³": 508, "1e18 per cm³": 478, "1e19 per cm³": 354, "1e20 per cm³": 142, "1e21 per cm³": 38.9}, "defects_per_cm3_that_lower_it_by": {"a tenth": 1.7e+18, "half": 2.8e+19}, "with_1e20_defects_per_cm3": {"fall_at_300_K_percent": 72, "added_thermal_resistivity_at_300_K_m_K_per_kW": 5.1, "conductivity_at_300_K_with_part_of_the_scattering_W_per_m_K": {"the change of mass alone": 144, "the change of the bonds alone": 191}, "other_conductivities_W_per_m_K": {"at 200 K": {"pure": 1010, "with_defects": 193}, "at 400 K": {"pure": 339, "with_defects": 116}, "at 600 K": {"pure": 202, "with_defects": 88.9}, "with boundaries that limit free paths to 20 nm, at 300 K": {"pure": 35.3, "with_defects": 27.4}, "with boundaries that limit free paths to 100 nm, at 300 K": {"pure": 112, "with_defects": 60.1}, "with boundaries that limit free paths to 1000 nm, at 300 K": {"pure": 305, "with_defects": 94.2}}, "below_which_half_of_the_heat_is_carried_by_relaxation_times_at_300_K": {"frequency_THz": {"pure": 5.9}, "free_path_nm": {"pure": 550}}, "mean_scattering_rates_of_phonons_at_300_K_per_ns": {"1.5 THz": {"in_the_pure_crystal": 2.2}, "2 THz": {"by_their_mass_alone": 2.0, "in_the_pure_crystal": 4.2}, "3 THz": {"by_their_mass_alone": 21, "in_the_pure_crystal": 6.2}, "4 THz": {"by_their_mass_alone": 290}, "6 THz": {"by_their_mass_alone": 120, "in_the_pure_crystal": 12}, "8 THz": {"by_their_mass_alone": 76, "in_the_pure_crystal": 32}}}, "lowest_resonance": {"frequency_THz": 2.9}, "the_guest's_neighbours": [{"to": "4 P", "distance_Å": 2.35, "stretching_constant_eV_per_Å2": 14.6}], "B's_neighbours_in_the_pure_crystal": [{"to": "4 P", "distance_Å": 1.96, "stretching_constant_eV_per_Å2": 10.1}], "principal_stiffnesses_against_moving_that_atom_alone_eV_per_Å2": {"Sb": [22.7, 22.7, 22.7], "B in the pure crystal": [21.0, 21.0, 21.0]}}, "PBEsol": {"mean_conductivity_at_300_K_without_free_carriers_W_per_m_K": {"pure": 475, "1e17 per cm³": 470, "1e18 per cm³": 444, "1e19 per cm³": 331, "1e20 per cm³": 135, "1e21 per cm³": 37.5}, "defects_per_cm3_that_lower_it_by": {"a tenth": 1.8e+18, "half": 2.9e+19}, "with_1e20_defects_per_cm3": {"fall_at_300_K_percent": 72, "added_thermal_resistivity_at_300_K_m_K_per_kW": 5.3, "conductivity_at_300_K_with_part_of_the_scattering_W_per_m_K": {"the change of mass alone": 135, "the change of the bonds alone": 180}, "other_conductivities_W_per_m_K": {"at 200 K": {"pure": 938, "with_defects": 186}, "at 400 K": {"pure": 314, "with_defects": 110}, "at 600 K": {"pure": 187, "with_defects": 83.4}, "with boundaries that limit free paths to 20 nm, at 300 K": {"pure": 33.5, "with_defects": 26.1}, "with boundaries that limit free paths to 100 nm, at 300 K": {"pure": 104, "with_defects": 57.2}, "with boundaries that limit free paths to 1000 nm, at 300 K": {"pure": 280, "with_defects": 90.1}}, "below_which_half_of_the_heat_is_carried_by_relaxation_times_at_300_K": {"frequency_THz": {"pure": 5.5}, "free_path_nm": {"pure": 600}}, "mean_scattering_rates_of_phonons_at_300_K_per_ns": {"1.5 THz": {"by_their_mass_alone": 0.61, "in_the_pure_crystal": 2.5}, "2 THz": {"by_their_mass_alone": 2.4, "in_the_pure_crystal": 4.5}, "3 THz": {"by_their_mass_alone": 28, "in_the_pure_crystal": 5.9}, "4 THz": {"by_their_mass_alone": 400, "in_the_pure_crystal": 6.4}, "6 THz": {"by_their_mass_alone": 94, "in_the_pure_crystal": 13}, "8 THz": {"by_their_mass_alone": 70, "in_the_pure_crystal": 41}}}, "lowest_resonance": {"frequency_THz": 2.7}, "the_guest's_neighbours": [{"to": "4 P", "distance_Å": 2.37, "stretching_constant_eV_per_Å2": 13.8}], "B's_neighbours_in_the_pure_crystal": [{"to": "4 P", "distance_Å": 1.96, "stretching_constant_eV_per_Å2": 9.5}], "principal_stiffnesses_against_moving_that_atom_alone_eV_per_Å2": {"Sb": [20.8, 20.8, 20.8], "B in the pure crystal": [19.6, 19.6, 19.6]}}}, "structure": {"host": {"cell_in_Å": {"r²SCAN": {"a": 4.532}, "HSE06": {"a": 4.516}, "PBEsol": {"a": 4.521}}, "sites_in_r²SCAN": [["B", "4a", 0.0, 0.0, 0.0], ["P", "4c", 0.25, 0.25, 0.25]], "starting_structure": "a measured one from the Crystallography Open Database"}, "the_guest's_place_in_r²SCAN_as_fractions_of_the_cell": [0.0, 0.0, 0.0], "nearby_atoms_in_r²SCAN_in_Å_from_the_guest_with_x_along_a_and_y_in_the_plane_of_a_and_b": [["Sb", 0.0, 0.0, 0.0], ["P", 1.37, 1.37, 1.37], ["P", -1.37, 1.37, -1.37], ["P", 1.37, -1.37, -1.37], ["P", -1.37, -1.37, 1.37], ["B", 2.33, 2.33, -0.01], ["B", -2.33, -2.33, -0.01], ["B", -2.33, -0.01, -2.33], ["B", 0.01, 2.33, -2.33], ["B", 2.33, -0.01, 2.33], ["B", 0.01, -2.33, 2.33], ["B", 2.33, -2.33, 0.01], ["B", -0.01, -2.33, -2.33], ["B", 2.33, 0.01, -2.33], ["B", -2.33, 2.33, 0.01], ["B", -2.33, 0.01, 2.33], ["B", -0.01, 2.33, 2.33]]}, "notes": {"on all the methods": ["These values are for this defect alone, spread at random, with no clusters or precipitates. The higher concentrations may be far more than the crystal can dissolve.", "A charged defect comes with free carriers or with other defects that balance its charge, and their own scattering is left out, as is any heat that carriers conduct. For a shallow dopant, the free carriers can scatter more than the dopant does.", "Scattering by the defect's spin, or by its hopping between equivalent distortions, is left out.", "Spin–orbit coupling is left out.", "In r²SCAN, the added resistivity at 1e20 per cm³ changes by 0.4% without the finest mesh of wavevectors, by relaxation times.", "In the small supercell, one k-point leaves a force of up to 0.16 eV/Å in r²SCAN on the structure that was relaxed with several. So the defect feels its periodic images strongly there, and the other methods' differences from r²SCAN are less sure.", "The pure crystal's own force constants and scattering rates were calculated once beforehand, in 77 core-hours, which the runs below leave out.", "VASP prints its BRMIX warning once in a charged cell's first, rough run, since that starts from neutral atoms' density. That one is harmless."], "on r²SCAN": ["Left free, it lost some of the symmetry of r²SCAN's structure in the small supercell, but gained only 4 meV by that. The single k-point lacks that symmetry too and is the likely cause, so it was relaxed again with the symmetry held, and that is the structure used."], "on HSE06": ["Left free, it lost some of the symmetry of r²SCAN's structure in the small supercell, but gained under 1 meV by that. The single k-point lacks that symmetry too and is the likely cause, so it was relaxed again with the symmetry held, and that is the structure used."], "on PBEsol": ["Left free, it lost some of the symmetry of r²SCAN's structure in the small supercell, but gained only 2 meV by that. The single k-point lacks that symmetry too and is the likely cause, so it was relaxed again with the symmetry held, and that is the structure used."]}, "run_times": ["r²SCAN relaxation in VASP, 3 runs (64 to 216 atoms): 342 to 1,191 s each on 32 vCPUs (AMD EPYC).", "r²SCAN relaxation in VASP (64 atoms): 111 s on 16 vCPUs (AMD EPYC).", "r²SCAN force constants in VASP (64 atoms): 574 s on 16 vCPUs (Intel Xeon).", "the change in the force constants, and the supercell's stability, 8 runs: 1 to 2 s each on 4 vCPUs (AMD EPYC, Intel Xeon).", "r²SCAN force constants in VASP, 3 runs (216 atoms): 970 to 1,721 s each on 32 vCPUs (AMD EPYC, Intel Xeon).", "the change in the force constants, matched between the supercells, 3 runs: 1 s each on 4 vCPUs (Intel Xeon).", "the T-matrix, and the Boltzmann equation in phono3py, 3 runs: 264 to 296 s each on 16 vCPUs (Intel Xeon).", "the scattering's phase shifts, for any resonances, 3 runs: 85 to 87 s each on 16 vCPUs (AMD EPYC, Intel Xeon).", "HSE06 relaxation in VASP, 2 runs (64 atoms): 263 to 322 s each on 16 vCPUs (AMD EPYC).", "HSE06 single point, with the orbitals' phases, in VASP (64 atoms): 167 s on 16 vCPUs (AMD EPYC).", "HSE06 force constants in VASP (64 atoms): 2,268 s on 16 vCPUs (AMD EPYC).", "PBEsol relaxation in VASP, 2 runs (64 atoms): 63 to 81 s each on 16 vCPUs (AMD EPYC).", "PBEsol force constants in VASP (64 atoms): 308 s on 16 vCPUs (AMD EPYC)."]}